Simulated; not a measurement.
{"formula": "Ba2Co9O14", "space_group": "R-3", "property": "Bader charges", "method": {"name": "r²SCAN+U (U = 2.3 eV on Co), with Bader's analysis of the density", "program": "our DFT code", "known_error": "In our tests on over 100 crystals, our DFT code's and VASP's mean charges of an element differed by 0.01 e in the median, and by about 0.3 e at most, in perchlorates, where our DFT code's match a calculation with all the electrons."}, "notes": ["Sites are numbered by element in the order of the structure's list, and are given only where an element's atoms differ by 0.05 e or more.", "A Bader charge is not an oxidation state: in a salt it's usually smaller, and in an alloy it also counts how the atoms share the space.", "Our own script averages the atoms' charges, and gives any maximum of the density on a bond between two like atoms of a non-metal or metalloid to those atoms.", "The remaining notes are on the crystal's structure and ground state.", "In our tests on oxides, the gap in r²SCAN with a U missed measured ones by 0.5 eV on average, and was about as often too wide as too narrow.", "r²SCAN+U can choose the wrong magnetic order, or give one to a crystal that really has none.", "With a U, an order of the d orbitals can distort a crystal far more than it really does."], "structure": {"cell": {"a": 5.701, "c": 28.985}, "sites": [["Ba", "6c", 0, 0, 0.3824], ["Co", "3a", 0, 0, 0], ["Co", "3b", 0, 0, 0.5], ["Co", "6c", 0, 0, 0.0871], ["Co", "6c", 0, 0, 0.2662], ["Co", "9d", 0.5, 0, 0.5], ["O", "6c", 0, 0, 0.1998], ["O", "18f", 0.0265, 0.5127, 0.796], ["O", "18f", 0.0362, 0.5143, 0.6226]], "relaxed_in": "r²SCAN+U (U = 2.3 eV on Co)", "starting_structure": "a measured one from the Crystallography Open Database"}, "values": {"mean_charges_e": {"Ba": 1.61, "Co": 1.45, "O": -1.16}, "charges_of_unlike_sites_e": {"Co1": 1.52, "Co2": 1.42, "Co3": 1.5, "Co4": 1.33, "Co5": 1.48, "O1": -1.09, "O2": -1.14, "O3": -1.21}, "mean_basin_volumes_Å3": {"Ba": 22.5, "Co": 8.0, "O": 11.0}}, "ground_state": {"method": "r²SCAN+U", "program": "our DFT code", "energy_above_hull_meV_per_atom": 10, "magnetic_order": "ferromagnetic"}, "notes_on_the_results": {"notes": ["The remaining notes are on the crystal's structure and ground state.", "The crystal's structure is within 0.1 Å of space group R-3m.", "The crystal's relaxation began in space group R-3m with 25 atoms in the primitive cell, and didn't keep that symmetry."]}, "run_times": {"this_property": ["Our DFT code, r²SCAN+U single point with Bader charges (25 atoms, 196 k-points, spin-polarised): 85 s on 16 vCPUs (AMD EPYC)."]}}